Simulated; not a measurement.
{"formula": "Na2Zn3(SeO3)4", "space_group": "C2/c", "property": "the gap and the moments in a hybrid functional", "method": {"name": "a hybrid functional, starting from the crystal as relaxed in r²SCAN", "program": "dft", "settings": {"hybrid": "B3LYP"}, "run_in": "B3LYP", "as_run": ["The DFT code calculated the crystal as relaxed in r²SCAN, with no atom moved, in B3LYP, which has 20% exact exchange at every range, with parameters fitted to molecules."], "in_general": "Bands and any moments are made self-consistent in the hybrid from the ground state's magnetic order, with atoms held and without spin–orbit coupling. The less a crystal screens, the more exact exchange it needs. In our tests against 125 nonmagnetic solids' measured gaps, HSE06 was mostly nearer where PBE0 gave under 5 eV, which averaged 0.5 too wide. PBE0 was nearer above. Beyond 6.5 eV both fell short. The DFT code gives the levels and the moments, and our own scripts find the band edges among them."}, "notes": ["The DFT code calculated the crystal as relaxed in r²SCAN, with no atom moved, in B3LYP, which has 20% exact exchange at every range, with parameters fitted to molecules."], "values": {"band_gap_by_B3LYP_in_eV": 5.48}, "structure": {"cell": {"a": 12.209, "b": 6.704, "c": 14.573, "beta": 90.2}, "sites": [["Na", "8f", 0.1266, 0.1345, 0.465], ["Zn", "4e", 0, 0.2315, 0.25], ["Zn", "8f", 0.0075, 0.3122, 0.868], ["Se", "8f", 0.1403, 0.33, 0.0682], ["Se", "8f", 0.1813, 0.1014, 0.7313], ["O", "8f", 0.0301, 0.4009, 0.14], ["O", "8f", 0.0679, 0.2107, 0.9845], ["O", "8f", 0.0982, 0.0879, 0.6368], ["O", "8f", 0.1274, 0.3088, 0.7808], ["O", "8f", 0.1283, 0.0892, 0.2964], ["O", "8f", 0.1752, 0.4515, 0.524]], "relaxed_in": "r²SCAN", "starting_structure": "a measured one from the Crystallography Open Database"}, "notes_on_the_results": {"notes": ["Band gap (B3LYP): 5.48 eV, indirect, from the zone-boundary point k = (1, 0, 0) to a point near k = (0, 0.22, 0). The least direct gap is 5.60 eV, at a point near k = (0.88, 0, −0.3). r²SCAN's own gap is 4.09 eV, and its least direct gap is 4.21 eV. Here k is in the reciprocal axes of the conventional cell."]}, "run_times": {"this_calculation": ["B3LYP single point with band energies (42 atoms, 9 k-points, bands at 8 k-points): 2.2 min on 16 vCPUs (Intel Xeon)."]}}